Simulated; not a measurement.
{"series": "Responses to fields and strains: Fluorite oxides with 4 Al on cation sites and 2 W on cation sites, in a cell of 32 formula units, stress-free", "what_changes": "the host", "about": "These values are gathered from the members' own records, and the series may have further members that aren't given here. A pair of members is compared in the methods that have both. The methods disagree on it if two put it in opposite orders, each by more than any stated margin, and it's otherwise too close to tell if one is within that margin. Signs are counted likewise. A percentage is null where the mean size is within the margin. Agreement between methods doesn't show that they're right.", "quantities": [{"quantity": "the polar phase's mean static permittivity", "methods_and_checks": ["DFT, for one domain at 0 K, from structures that the learned potential PET-MAD proposed. Each functional has its own relaxations. Against measurements, the static permittivity of stress-free cells in r²SCAN+rVV10 had errors of −31 to +145% (8 values) in HfO2 and its alloys and −11 to +27% (6 values) in ZrO2 and its alloys."], "members": [{"member": "Hf0.5Zr0.5O2", "r²SCAN+rVV10": 26.9, "PBEsol": 27.8, "LDA": 24.8}, {"member": "HfO2", "r²SCAN+rVV10": 24.6, "PBEsol": 25.8, "LDA": 23.2}, {"member": "ZrO2", "note": "No value in r²SCAN+rVV10. It relaxed to a structure nearer to the tetragonal phase."}], "agreement": {"margin": 0.2, "all methods": {"on_each_member's_sign": {"agree": 2, "disagree": 0}, "on_each_pair's_order": {"agree": 1, "disagree": 0}}, "PBEsol against r²SCAN+rVV10": {"on_each_member's_sign": {"agree": 2, "disagree": 0}, "on_each_pair's_order": {"agree": 1, "disagree": 0}, "mean_difference": 1.05, "mean_absolute_difference_as_percent_of_the_mean_size": 4.1, "mean_absolute_difference_in_changes_between_members_as_percent_of_their_mean_size": 13.0}, "LDA against r²SCAN+rVV10": {"on_each_member's_sign": {"agree": 2, "disagree": 0}, "on_each_pair's_order": {"agree": 1, "disagree": 0}, "mean_difference": -1.75, "mean_absolute_difference_as_percent_of_the_mean_size": 6.8, "mean_absolute_difference_in_changes_between_members_as_percent_of_their_mean_size": 30.4}}}, {"quantity": "the polar phase's e33, in C/m²", "methods_and_checks": ["DFT, for one domain at 0 K, from structures that the learned potential PET-MAD proposed. Each functional has its own relaxations. Signs are for an axis along the polarisation, as counted from the fluorite structure. This quantity wasn't checked against measurements in HfO2 or ZrO2."], "members": [{"member": "Hf0.5Zr0.5O2", "r²SCAN+rVV10": -2.22, "PBEsol": -2.08, "LDA": -2.1}, {"member": "HfO2", "r²SCAN+rVV10": -2.07, "PBEsol": -2.02, "LDA": -1.93}, {"member": "ZrO2", "note": "No value in r²SCAN+rVV10. It relaxed to a structure nearer to the tetragonal phase."}], "agreement": {"margin": 0.015, "all methods": {"on_each_member's_sign": {"agree": 2, "disagree": 0}, "on_each_pair's_order": {"agree": 1, "disagree": 0}}, "PBEsol against r²SCAN+rVV10": {"on_each_member's_sign": {"agree": 2, "disagree": 0}, "on_each_pair's_order": {"agree": 1, "disagree": 0}, "mean_difference": 0.095, "mean_absolute_difference_as_percent_of_the_mean_size": 4.4, "mean_absolute_difference_in_changes_between_members_as_percent_of_their_mean_size": 60.0}, "LDA against r²SCAN+rVV10": {"on_each_member's_sign": {"agree": 2, "disagree": 0}, "on_each_pair's_order": {"agree": 1, "disagree": 0}, "mean_difference": 0.13, "mean_absolute_difference_as_percent_of_the_mean_size": 6.1, "mean_absolute_difference_in_changes_between_members_as_percent_of_their_mean_size": 13.3}}}, {"quantity": "the polar phase's d33 with its plane clamped, in pm/V", "methods_and_checks": ["DFT, for one domain at 0 K, from structures that the learned potential PET-MAD proposed. Each functional has its own relaxations. Signs are for an axis along the polarisation, as counted from the fluorite structure. This quantity wasn't checked against measurements in HfO2 or ZrO2."], "members": [{"member": "Hf0.5Zr0.5O2", "note": "Its own record lists a doubt. The polar phase's softest strain has a modulus of 36 GPa in r²SCAN+rVV10, 33 GPa in PBEsol and 58 GPa in LDA, so the constants d that involve it are uncertain.", "r²SCAN+rVV10": -7.0, "PBEsol": -7.02, "LDA": -6.2}, {"member": "HfO2", "r²SCAN+rVV10": -5.85, "PBEsol": -6.2, "LDA": -5.29}, {"member": "ZrO2", "note": "No value in r²SCAN+rVV10. It relaxed to a structure nearer to the tetragonal phase."}], "agreement": {"margin": 0.05, "all methods": {"on_each_member's_sign": {"agree": 2, "disagree": 0}, "on_each_pair's_order": {"agree": 1, "disagree": 0}}, "PBEsol against r²SCAN+rVV10": {"on_each_member's_sign": {"agree": 2, "disagree": 0}, "on_each_pair's_order": {"agree": 1, "disagree": 0}, "mean_difference": -0.185, "mean_absolute_difference_as_percent_of_the_mean_size": 2.9, "mean_absolute_difference_in_changes_between_members_as_percent_of_their_mean_size": 28.7}, "LDA against r²SCAN+rVV10": {"on_each_member's_sign": {"agree": 2, "disagree": 0}, "on_each_pair's_order": {"agree": 1, "disagree": 0}, "mean_difference": 0.68, "mean_absolute_difference_as_percent_of_the_mean_size": 10.6, "mean_absolute_difference_in_changes_between_members_as_percent_of_their_mean_size": 20.9}}}, {"quantity": "the tetragonal phase's mean static permittivity", "methods_and_checks": ["DFT, for one domain at 0 K, from structures that the learned potential PET-MAD proposed. Each functional has its own relaxations. Against measurements, the static permittivity of stress-free cells in r²SCAN+rVV10 had errors of −31 to +145% (8 values) in HfO2 and its alloys and −11 to +27% (6 values) in ZrO2 and its alloys."], "members": [{"member": "Hf0.5Zr0.5O2", "note": "In every method the tetragonal cell has distorted with the cell's own period, and only 38 to 69% of the Hf and Zr that could have eight bonds keep them. That can halve its permittivity.", "r²SCAN+rVV10": 30.0, "r²SCAN": 32.1, "PBEsol": 31.9, "LDA": 29.6, "HSE06": 33.0}, {"member": "HfO2", "note": "In every method the tetragonal cell has distorted with the cell's own period, and only 42 to 54% of the Hf and Zr that could have eight bonds keep them. That can halve its permittivity.", "r²SCAN+rVV10": 29.8, "r²SCAN": 32.6, "PBEsol": 32.1, "LDA": 29.9}, {"member": "ZrO2", "note": "In every method the tetragonal cell has distorted with the cell's own period, and only 54 to 58% of the Hf and Zr that could have eight bonds keep them. That can halve its permittivity.", "r²SCAN+rVV10": 31.6, "r²SCAN": 33.6, "PBEsol": 33.1, "LDA": 31.0, "HSE06": 34.1}], "agreement": {"margin": 0.3, "all methods": {"on_each_member's_sign": {"agree": 3, "disagree": 0}, "on_each_pair's_order": {"agree": 2, "disagree": 0, "too_close_to_tell": 1}}, "r²SCAN against r²SCAN+rVV10": {"on_each_member's_sign": {"agree": 3, "disagree": 0}, "on_each_pair's_order": {"agree": 2, "disagree": 0, "too_close_to_tell": 1}, "mean_difference": 2.3, "mean_absolute_difference_as_percent_of_the_mean_size": 7.5, "mean_absolute_difference_in_changes_between_members_as_percent_of_their_mean_size": 44.4}, "PBEsol against r²SCAN+rVV10": {"on_each_member's_sign": {"agree": 3, "disagree": 0}, "on_each_pair's_order": {"agree": 2, "disagree": 0, "too_close_to_tell": 1}, "mean_difference": 1.9, "mean_absolute_difference_as_percent_of_the_mean_size": 6.2, "mean_absolute_difference_in_changes_between_members_as_percent_of_their_mean_size": 44.4}, "LDA against r²SCAN+rVV10": {"on_each_member's_sign": {"agree": 3, "disagree": 0}, "on_each_pair's_order": {"agree": 2, "disagree": 0, "too_close_to_tell": 1}, "mean_difference": -0.3, "mean_absolute_difference_as_percent_of_the_mean_size": 1.2, "mean_absolute_difference_in_changes_between_members_as_percent_of_their_mean_size": 38.9}, "HSE06 against r²SCAN+rVV10": {"on_each_member's_sign": {"agree": 2, "disagree": 0}, "on_each_pair's_order": {"agree": 1, "disagree": 0}, "mean_difference": 2.75, "mean_absolute_difference_as_percent_of_the_mean_size": 8.9, "mean_absolute_difference_in_changes_between_members_as_percent_of_their_mean_size": 31.2}}}, {"quantity": "the monoclinic phase's mean static permittivity", "methods_and_checks": ["DFT, for one domain at 0 K, from structures that the learned potential PET-MAD proposed. Each functional has its own relaxations. Against measurements, the static permittivity of stress-free cells in r²SCAN+rVV10 had errors of −31 to +145% (8 values) in HfO2 and its alloys and −11 to +27% (6 values) in ZrO2 and its alloys."], "members": [{"member": "Hf0.5Zr0.5O2", "r²SCAN+rVV10": 20.4, "r²SCAN": 20.7, "PBEsol": 20.6, "LDA": 19.7, "HSE06": 20.4}, {"member": "HfO2", "r²SCAN+rVV10": 19.2, "r²SCAN": 19.6, "PBEsol": 19.8, "LDA": 19.0, "HSE06": 19.7}, {"member": "ZrO2", "r²SCAN+rVV10": 22.1, "r²SCAN": 22.7, "PBEsol": 21.5, "LDA": 20.5, "HSE06": 21.6}], "agreement": {"margin": 0.2, "all methods": {"on_each_member's_sign": {"agree": 3, "disagree": 0}, "on_each_pair's_order": {"agree": 3, "disagree": 0}}, "r²SCAN against r²SCAN+rVV10": {"on_each_member's_sign": {"agree": 3, "disagree": 0}, "on_each_pair's_order": {"agree": 3, "disagree": 0}, "mean_difference": 0.433, "mean_absolute_difference_as_percent_of_the_mean_size": 2.1, "mean_absolute_difference_in_changes_between_members_as_percent_of_their_mean_size": 10.3}, "PBEsol against r²SCAN+rVV10": {"on_each_member's_sign": {"agree": 3, "disagree": 0}, "on_each_pair's_order": {"agree": 3, "disagree": 0}, "mean_difference": 0.0667, "mean_absolute_difference_as_percent_of_the_mean_size": 2.3, "mean_absolute_difference_in_changes_between_members_as_percent_of_their_mean_size": 41.4}, "LDA against r²SCAN+rVV10": {"on_each_member's_sign": {"agree": 3, "disagree": 0}, "on_each_pair's_order": {"agree": 3, "disagree": 0}, "mean_difference": -0.833, "mean_absolute_difference_as_percent_of_the_mean_size": 4.1, "mean_absolute_difference_in_changes_between_members_as_percent_of_their_mean_size": 48.3}, "HSE06 against r²SCAN+rVV10": {"on_each_member's_sign": {"agree": 3, "disagree": 0}, "on_each_pair's_order": {"agree": 3, "disagree": 0}, "mean_difference": 0.0, "mean_absolute_difference_as_percent_of_the_mean_size": 1.6, "mean_absolute_difference_in_changes_between_members_as_percent_of_their_mean_size": 34.5}}}]}